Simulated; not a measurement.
{"formula": "Cu6NiGeS8", "space_group": "F-43m", "property": "magnetic ordering temperature, exchange couplings and magnons", "method": {"name": "r²SCAN linear response, with a classical Monte Carlo", "program": "The DFT code and UppASD 6.0.2"}, "notes": ["The spins are turned slightly, with all the electrons free to relax, and the energy is mapped on E = −Σ J e·e over pairs of unit vectors, so a positive J favours parallel spins.", "The model leaves out anisotropy, which can hold a collinear order against a small gain.", "The Curie–Weiss temperature is much rougher than an ordering temperature, and can have the wrong sign where couplings compete.", "A coupling's neighbours are the number of such pairs that an atom of its first site has, on average.", "The remaining notes are on the crystal's structure and ground state.", "Without a U, r²SCAN can turn an insulating sulfide or selenide with moments into a metal, as r²SCAN did GaV₄S₈ in our tests, though most such metals had no gap in HSE06 either.", "r²SCAN can give a metal moments that are too large, or that the real one lacks, and can choose the wrong order."], "caution": "Some of these results are doubtful; see the notes after them.", "values": {"curie_temperature_K": null, "mean_field_temperature_K": null, "curie_weiss_temperature_K": 2.2, "model_keeps_the_order": false, "magnon_bandwidth_meV": null, "mean_spins_with_what_they_induce_μB": {"Ni": 0.88}, "chief_couplings": [{"pair": "Ni–Ni", "distance_Å": 7.34, "neighbours": 12, "J_meV": 1.64}, {"pair": "Ni–Ni", "distance_Å": 10.38, "neighbours": 6, "J_meV": -0.36}, {"pair": "Ni–Ni", "distance_Å": 12.71, "neighbours": 24, "J_meV": -0.51}, {"pair": "Ni–Ni", "distance_Å": 14.68, "neighbours": 12, "J_meV": -0.81}, {"pair": "Ni–Ni", "distance_Å": 16.41, "neighbours": 24, "J_meV": 0.08}, {"pair": "Ni–Ni", "distance_Å": 17.97, "neighbours": 8, "J_meV": 0.6}, {"pair": "Ni–Ni", "distance_Å": 20.76, "neighbours": 6, "J_meV": -0.33}]}, "structure": {"cell": {"a": 10.378}, "sites": [["Cu", "24f", 0.2424, 0, 0], ["Ni", "4c", 0.25, 0.25, 0.25], ["Ge", "4d", 0.75, 0.75, 0.75], ["S", "16e", 0.1289, 0.1289, 0.1289], ["S", "16e", 0.6249, 0.6249, 0.6249]], "relaxed_in": "r²SCAN", "starting_structure": "a calculated one, made by putting other elements into a structure from the Materials Project or the Crystallography Open Database and relaxing it with the learned potential PET-OMat"}, "ground_state": {"method": "r²SCAN", "program": "dft", "energy_above_hull_meV_per_atom": 12, "magnetic_order": "ferromagnetic", "kind_of_order_is_decided_in_this_method": false}, "notes_on_the_results": {"notes": ["In this calculation it is a metal.", "All of one atom's couplings add up to: Ni +0.57 meV. The model fades them out between 12 and 24 Å, and each sum is of the faded ones, though the chief couplings are given whole.", "Cooled in UppASD, the model ends in a spiral with a period of about 22 Å, 5.4 meV per spin below this order. That gain is 94.9% of the cooled state's energy. In that state the Ni–Ni pairs at 7.34 Å that are parallel in this order have a mean cosine of +0.42, and the Ni–Ni pairs at 12.71 Å that are parallel in this order have a mean cosine of −0.08.", "In a classical Monte Carlo (UppASD) the cooled state orders at 18 K, against 45 K in mean field. Since that state isn't the collinear order that was calculated, neither of its temperatures is given as a value. Couplings from small turns may not hold so far from the calculated order, so they suggest only that turning some spins would lower it. Moments this small change their size as they turn, which the model leaves out, so the temperatures may be wrong by a factor of two or more.", "The response is on a k-mesh of 343 points, with a smearing of 0.1 eV.", "A metal's distant couplings converge slowly. In our test on 142 metals of up to 16 atoms, by the force theorem, a k-mesh 1.5 times as fine, with the couplings faded out by 36 Å, changed the mean-field temperature by a median 1%. It changed those stiffnesses and magnon speeds that we would give as values by a median 3%, and one in ten by over 14%, and it reversed the order's stability against small turns in 9 of the metals.", "The remaining notes are on the crystal's structure and ground state.", "The magnetic order is undecided, since the lowest states are too close to rank with confidence."]}, "run_times": {"this_property": ["r²SCAN single point (16 atoms, 4×4×4 k-mesh, spin-polarised, light settings): 15 s on 4 vCPUs (AMD EPYC).", "r²SCAN single point with exchange couplings (16 atoms, 7×7×7 k-mesh, spin-polarised): 24 min on 16 vCPUs (Intel Xeon).", "UppASD, classical Heisenberg Monte Carlo temperature scan with the model's ground state (1 spin and 100 couplings per cell, supercells of some thousands of spins): 8.0 min on 2 vCPUs (AMD EPYC).", "Together these used 6.8 vCPU-hours."]}}